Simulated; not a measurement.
{"formula": "TmFe2O4", "space_group": "C2/m", "property": "magnetic moments under pressure", "method": {"name": "r²SCAN+U (U = 2.5 eV on Fe), from cells of slightly less and more volume with the shape and atoms relaxed, at 0 K", "program": "our DFT code", "known_error": "In our tests of r²SCAN on three strongly magnetic metals, the net moment's fall with pressure was within 12% of the measured one in two of them, but three times too small in YFe₂, and in 29 crystals whose d ln m/d ln V was 1 or more, another meta-GGA found no magnetic order in half, and typically differed by a factor of two in the rest; none of those tests used our PAW files with 4f in the core."}, "notes": ["The remaining notes are on the crystal's structure and ground state.", "Tm is calculated as trivalent, with its 4f electrons held in the core, so their moment and levels are left out. Its PAW file is pslibrary's, regenerated with an added f projector that was set by agreement with VASP.", "r²SCAN+U can choose the wrong magnetic order, or give one to a crystal that really has none.", "With a U, an order of the d orbitals can distort a crystal far more than it really does."], "caution": "The crystal's structure or ground state is in some doubt; see the notes after the results.", "values": {"log_moment_slope_with_log_volume": 0.07, "hydrostatic_bulk_modulus_GPa": 167}, "structure": {"cell": {"a": 5.997, "b": 3.463, "c": 8.525, "beta": 103.19}, "sites": [["Tm", "2a", 0, 0, 0], ["Fe", "4i", 0.2152, 0, 0.6416], ["O", "4i", 0.129, 0, 0.3843], ["O", "4i", 0.2938, 0, 0.8776]], "relaxed_in": "r²SCAN+U (U = 2.5 eV on Fe)", "starting_structure": "a calculated one from the Materials Project"}, "ground_state": {"method": "r²SCAN+U", "program": "our DFT code", "energy_above_hull_meV_per_atom": 56, "magnetic_order_without_4f_moments": "antiferromagnetic"}, "notes_on_the_results": {"notes": ["With 2% less and more volume (steps of 0.02 in ln V), and the shape and atoms relaxed, in the same magnetic order, the pressure changes by +3.47 and −3.21 GPa, which is a bulk modulus of 167 GPa. Each 1% of volume changes a by 0.27%, b by 0.31% and c by 0.41%, and the angles too.", "The integral of the spin density's size, which is 1.23 μB per atom, changes by −0.14% when squeezed and by +0.14% when stretched, so d ln m/d ln V is 0.07.", "The remaining notes are on the crystal's structure and ground state.", "The crystal's structure is within 0.1 Å of space group R-3m.", "The crystal's relaxation began in space group R-3m with 7 atoms in the primitive cell, and didn't keep that symmetry.", "Another structure of this formula, one built by analogy with a form of YFe₂O₄, in space group C2/m, lies 30 meV per atom below the crystal.", "The lowest calculated mixture of competing phases rests on the fitted energy of Fe, with which that metal's compounds are usually off by 0.1 eV for each of its atoms, and seldom by over 0.3. Alloys and other metal-rich compounds of Fe are left out in r²SCAN+U, and one of them might lower the mixture.", "The crystal comes out as a metal with its U, which suits insulators: a U favours moments, and an order of charges or orbitals that would open a gap can be missed."]}, "run_times": {"this_property": ["Our DFT code, r²SCAN+U relaxation in a fixed cell, 7 runs (14 atoms, 540 k-points, spin-polarised): from 29 s (4 steps) to 60 s (5 steps) on 16 vCPUs (AMD EPYC), summing to 4.7 min."]}}